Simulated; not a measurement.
{"title": "Co-reactant's ligand exchange, on amorphous SiO₂ with 4.1 OH per nm²: first SiI₄ binds at O–H and loses I as HI; and in this step H₂O replaces the grafted group's I with OH, releasing HI", "sort": "co-reactant's ligand exchange", "process": "Steps of this sort occur in a co-reactant's half-cycle of atomic layer deposition. These molecules and this surface are one of many combinations that were calculated for comparison, and need not be a working process.", "equation": "O–SiI₃* + H₂O → O–SiI₂(OH)* + HI", "notation": "A star marks what is bound to the surface. The atoms before a grafted atom count the surface's hydrogens that its ligands have taken, and it may be bonded to more.", "surface": "amorphous SiO₂ with 4.1 OH per nm², carrying the product of O–H* + SiI₄ → O–SiI₃* + HI. Its Si atom is bonded to one O of the face's own", "molecules": ["SiI₄, silicon tetraiodide", "H₂O, water", "HI, hydrogen iodide"], "series": [{"series": "on several surfaces: first SiI₄ binds at X–H and loses I as HI; and in this step H₂O replaces the grafted group's I with OH, releasing HI", "what_changes": "the surface", "here": "amorphous SiO₂ with 4.1 OH per nm²"}, {"series": "on amorphous SiO₂ with 4.1 OH per nm²: first SiL₄ binds at O–H and loses L as HL; and in this step H₂O replaces the grafted group's L with OH, releasing HL", "what_changes": "the ligand L", "here": "I"}, {"series": "on amorphous SiO₂ with 4.1 OH per nm²: first a precursor of Si binds at O–H and loses I as HI; and in this step H₂O replaces the grafted group's I with OH, releasing HI", "what_changes": "the rest of the precursor", "here": "SiI₄"}], "method": {"slab": "The slab was cut from a glass that the learned potential PET-MAD-S 1.6 quenched from the melt, and that r²SCAN+rVV10 relaxed to zero stress. Its lower part is held, and the cut bonds there are capped with H or OH. That potential chose which silanols to condense, and annealed the top, and r²SCAN+rVV10 then chose among several forms. This is one patch of 1.5 nm² of one glass, whose sites differ from each other and from other patches'. It has strained small rings, and hollows about 5 Å deep. For this record DFT relaxed all but the 34 held atoms of the slab's 104 (Si₃₀H₁₁O₆₀I₃), in a periodic cell of 12.05 by 12.04 Å at 91° (1.45 nm²) that is 25 Å high. Any DFT that went into making the slab beforehand, as for its lattice constants, was done in our DFT code, another plane-wave PAW code.", "dft": "Plane-wave PAW DFT in VASP 6.6.1, with a cutoff of 500 eV, the Γ point alone, Gaussian smearing of 0.01 eV and a dipole correction. Each gas is one molecule in a box, at the same cutoff. The PAW datasets are VASP's H_GW, I, O_GW_new and Si, whose projectors are applied in real space on slabs. Structures were converged on r²SCAN+rVV10's own forces, to 0.03 eV/Å unless a doubt says otherwise, by our optimiser, in which a learned potential only chooses the next point. Each energy is then a single point from a fresh start, with its total moment held at a whole number. Where a closed shell on a slab had orbitals that polarise easily, or a narrow gap, a start with opposed moments was tried too, and a triplet if that won, if the gap was narrow or, in r²SCAN+rVV10, if one atom had filled and empty levels close together. A molecule with a small gap was tried at other total moments. Other methods began from r²SCAN+rVV10's moments, and on a slab kept an open shell's total. The lowest state is given, and that search can miss a lower one. The values in HSE06-D3(BJ), rev-vdW-DF2 and RPBE are such single points on r²SCAN+rVV10's structures, and not those methods' own minima or saddles. RPBE has no dispersion term, so can put a state that dispersion binds, as it does a large adsorbed molecule, far too high. Short launches in RPBE start each run, seed its spins, and print the charges of r²SCAN+rVV10's orbitals, which they then hold still. Their energies and forces, of which VASP can warn, aren't used.", "search": "Paths were searched with the potential PET-MAD (PET-MAD-S 1.6, learned from r²SCAN without spin), with D3(BJ) added. From 6 choices of reacting atoms it relaxed 224 poses with the bonds half made, tried to climb from 33 of them to saddles, and drove the bonds from 20 other starts, and found 23 paths, repeats included. The choices were of these sorts: at the grafted Si, with the molecule's hydrogen going straight to the I; at the grafted Si, with the molecule's proton passed on by an OH bonded to one Si. A second learned potential made 180 further searches for saddles and relaxed 200 poses of the adsorbed gas. The path that is given began as the second potential's proposal. 9 of the lowest paths were then tried in DFT. The record gives one that runs downhill from the gas if there is one, and otherwise the lowest, preferring those without side reactions. Each saddle has a negative curvature in DFT, and was followed down on both sides. A lower path, or another reaction altogether, may exist. Any barrier between the gas and the path's start wasn't searched for in DFT.", "clusters": "A value “on a cluster” is the slab's in HSE06-D3(BJ), plus the named method's less HSE06-D3(BJ)'s on H3I3O2Si, which is cut from each structure around the reacting atoms, with H on its 1 cut bonds. A gas is its own cluster. Those runs are PySCF's, all-electron and scalar-relativistic (X2C), with density fitting and no counterpoise correction. The functionals are in x2c-TZVPPall with added diffuse functions, and the VV10 and rVV10 terms are evaluated on densities that were converged without them. CCSD(T) is on restricted Hartree–Fock orbitals in x2c-TZVPPall, with a frozen core, and without the empty natural orbitals that MP2 and HSE06 hardly fill. MP2 adds those orbitals and the step to x2c-QZVPPall with diffuse functions, without extrapolating. Whatever the cluster leaves out, such as most of a molecule's binding by dispersion, stays the hybrid's. As a test of the cut, the change from r²SCAN+rVV10 to HSE06-D3(BJ) in the barrier differs by 0.04 eV between cluster and slab, or 6% of that value. In six other cases, ωB97M-V's values on a cluster lay a mean 0.07 eV (6%) from its values on the whole slab in our DFT code, mostly binding more, and 0.19 eV (25%) for one adsorption.", "zero_point_terms": "They are harmonic, from the vibrations of 9 atoms at and around the reacting bonds, with all the others held. Each is for r²SCAN+rVV10's own states, and needn't suit a method whose value is between others. DFT's are from central differences of 0.03 Å, which soften the turning of an X–H, so that a free H₂'s or HF's reads up to about 200i cm⁻¹. "}, "known_errors": ["This sort of step missed our check against measurements. Against 4 measured apparent activation energies, of silanes with silica's OH and of water with Al–CH₃, with zero-point terms added, r²SCAN+rVV10 was off by 0.27 eV on average (31% of their mean size), and too low in 2. On the same structures the error was 0.26 eV (30%) in HSE06-D3(BJ), 0.28 eV (33%) in rev-vdW-DF2, 0.48 eV (56%) in RPBE. Of 5 differences over 0.3 eV between those cases, r²SCAN+rVV10 had the right sign in 3, and was off by 0.45 eV (55%) on average. One reference was measured in supercritical CO₂, and one is our slope through two measured rates. No barrier of a metal precursor, or on a nitride, was checked. As a rough test of energies, one molecule's ligand exchanges in r²SCAN+rVV10 released this share of a whole cycle's measured heat, which includes the film's condensation: 72% for Al₂O₃. These checks, and any counts of repeated searches, are from calculations in our DFT code, another code. On our DFT code's structures for 81 cases, VASP's barriers and energies differed from that code's by a mean 0.016 eV in r²SCAN+rVV10 (1.4% of their mean size), by 0.009 eV or less in HSE06-D3(BJ) and RPBE (under 1%), and by 0.031 eV in rev-vdW-DF2 (3%). In the 38 quickest of 64 cases that were repeated whole, r²SCAN+rVV10's values differed by a median 0.013 eV (1%). But three of those searches ended with another path or site, and had values up to fourfold, or 1.5 eV, apart.", "In 97 random steps of this kind, searched with one potential, a second search with twice the tries found a path more than 0.1 eV lower, or one with no barrier, in 16, where barriers averaged 0.9 eV. Three slower ones hadn't ended, and neither search can find a mechanism that wasn't among its routes.", "In our DFT code, a finer k-mesh moved barriers and reaction energies by under 0.01 eV on average (under 1%), and by 0.17 eV at most.", "Energies are electronic ones, extrapolated to no smearing, with no zero-point, thermal or entropy terms and no spin–orbit coupling. They hold for this slab and coverage, and the slab's size wasn't varied for this case."], "doubts": ["Some of these results are doubtful; see the notes after them."], "reacting_bonds": {"site_and_mechanism": "at the grafted Si, with the molecule's hydrogen going straight to the I", "bonds_to_form": ["H106–I102", "Si101–O105"], "bonds_to_break": ["O105–H106", "Si101–I102"]}, "outcome": "One saddle was found on the path.", "values": [{"quantity": "barrier", "definition": "The energy of the saddle less that of the adsorbed complex. The path itself starts 0.68 eV above the latter, and no barrier between those two was calculated.", "eV": {"r²SCAN+rVV10": 0.68, "CCSD(T) on a cluster": 0.87, "HSE06-D3(BJ)": 0.79, "rev-vdW-DF2": 0.72, "RPBE": 1.07, "ωB97M-V on a cluster": 0.78}, "agreement": "The slab's 3 methods with dispersion span 0.11 eV, or 16% of r²SCAN+rVV10's value.", "zero_point_term_to_add_eV": {"r²SCAN+rVV10": 0.0}}, {"quantity": "saddle's energy from the gas", "definition": "The energy of the saddle less that of the reactants apart. It's negative where the saddle lies below the gas's level.", "eV": {"r²SCAN+rVV10": 0.13, "CCSD(T) on a cluster": 0.38, "HSE06-D3(BJ)": 0.27, "rev-vdW-DF2": 0.2, "RPBE": 0.77, "ωB97M-V on a cluster": 0.28}, "agreement": "The slab's 3 methods with dispersion agree on the sign, and span 0.14 eV, or 108% of r²SCAN+rVV10's value. RPBE, without dispersion, has the same sign as r²SCAN+rVV10.", "zero_point_term_to_add_eV": {"r²SCAN+rVV10": 0.08}}, {"quantity": "reverse barrier", "definition": "The energy of the saddle less that of the path's end.", "eV": {"r²SCAN+rVV10": 0.76, "CCSD(T) on a cluster": 0.9, "HSE06-D3(BJ)": 0.69, "rev-vdW-DF2": 0.69, "RPBE": 1.11, "ωB97M-V on a cluster": 0.79}, "agreement": "The slab's 3 methods with dispersion span 0.07 eV, or 9% of r²SCAN+rVV10's value.", "zero_point_term_to_add_eV": {"r²SCAN+rVV10": 0.08}}, {"quantity": "adsorption energy", "definition": "The energy of the adsorbed complex less that of the reactants apart. It's negative where the gas binds, before it reacts. Only places near the reacting sites were searched.", "eV": {"r²SCAN+rVV10": -0.55, "CCSD(T) on a cluster": -0.49, "HSE06-D3(BJ)": -0.52, "rev-vdW-DF2": -0.52, "RPBE": -0.3, "ωB97M-V on a cluster": -0.5}, "agreement": "The slab's 3 methods with dispersion agree on the sign, and span 0.03 eV, or 5% of r²SCAN+rVV10's value. RPBE, without dispersion, has the same sign as r²SCAN+rVV10.", "zero_point_term_to_add_eV": {"r²SCAN+rVV10": 0.08}}, {"quantity": "reaction energy", "definition": "The energy of the products apart less that of the reactants apart. It's negative where the step releases energy. The surface after was relaxed from this path's end, and may not be in its lowest form.", "eV": {"r²SCAN+rVV10": -0.41, "CCSD(T) on a cluster": -0.29, "HSE06-D3(BJ)": -0.13, "rev-vdW-DF2": -0.27, "RPBE": -0.31, "ωB97M-V on a cluster": -0.28}, "agreement": "The slab's 3 methods with dispersion agree on the sign, and span 0.28 eV, or 68% of r²SCAN+rVV10's value. RPBE, without dispersion, has the same sign as r²SCAN+rVV10.", "zero_point_term_to_add_eV": {"r²SCAN+rVV10": -0.05}}, {"quantity": "reaction energy before anything leaves", "definition": "The energy of the path's end less that of the reactants apart.", "eV": {"r²SCAN+rVV10": -0.62, "CCSD(T) on a cluster": -0.52, "HSE06-D3(BJ)": -0.41, "rev-vdW-DF2": -0.49, "RPBE": -0.34, "ωB97M-V on a cluster": -0.51}, "agreement": "The slab's 3 methods with dispersion agree on the sign, and span 0.21 eV, or 34% of r²SCAN+rVV10's value. RPBE, without dispersion, has the same sign as r²SCAN+rVV10.", "zero_point_term_to_add_eV": {"r²SCAN+rVV10": -0.01}}, {"quantity": "desorption energy of what leaves", "definition": "The energy of the products apart less that of the path's end. It includes the surface's relaxation afterwards, and no barrier to it was searched for.", "eV": {"r²SCAN+rVV10": 0.22, "CCSD(T) on a cluster": 0.23, "HSE06-D3(BJ)": 0.28, "rev-vdW-DF2": 0.22, "RPBE": 0.03, "ωB97M-V on a cluster": 0.23}, "agreement": "The slab's 3 methods with dispersion agree on the sign, and span 0.06 eV, or 27% of r²SCAN+rVV10's value.", "zero_point_term_to_add_eV": {"r²SCAN+rVV10": -0.05}}], "rate_constants": {"about": "log₁₀ of rates in s⁻¹ over one saddle at one site, by harmonic transition-state theory. Each takes its method's energies, and r²SCAN+rVV10's quantum vibrations of the atoms that the zero-point terms cover, with those under 50 cm⁻¹ raised to that. The spread is that of the methods with dispersion. It isn't the whole error, since tunnelling, other paths, anharmonic motion and the other atoms' entropy are left out. None is given where a barrier is too low for the theory, or from a molecule that the method binds by under 3kT. They haven't been checked against measurements, and aren't rates of growth or etching.", "tables": [{"of": "From the gas over the saddle. It's for a free site and an ideal gas at 1 Torr, and holds while adsorbed molecules mostly desorb again. None is given where they would mostly fill the site.", "rates": [{"celsius": 100, "log10_per_second": {"r²SCAN+rVV10": -1.0, "CCSD(T) on a cluster": -4.4, "HSE06-D3(BJ)": -2.9, "rev-vdW-DF2": -1.9, "RPBE": -9.6, "ωB97M-V on a cluster": -3.0}, "spread_in_decades": 3.4}, {"celsius": 200, "log10_per_second": {"r²SCAN+rVV10": -0.6, "CCSD(T) on a cluster": -3.2, "HSE06-D3(BJ)": -2.1, "rev-vdW-DF2": -1.2, "RPBE": -7.3, "ωB97M-V on a cluster": -2.2}, "spread_in_decades": 2.6}, {"celsius": 300, "log10_per_second": {"r²SCAN+rVV10": -0.3, "CCSD(T) on a cluster": -2.4, "HSE06-D3(BJ)": -1.5, "rev-vdW-DF2": -0.8, "RPBE": -5.8, "ωB97M-V on a cluster": -1.6}, "spread_in_decades": 2.1}, {"celsius": 400, "log10_per_second": {"r²SCAN+rVV10": 0.0, "CCSD(T) on a cluster": -1.9, "HSE06-D3(BJ)": -1.1, "rev-vdW-DF2": -0.5, "RPBE": -4.8, "ωB97M-V on a cluster": -1.1}, "spread_in_decades": 1.9}]}, {"of": "From the adsorbed complex over the saddle. The molecule can desorb instead, so this doesn't rank gases by how readily they react.", "rates": [{"celsius": 100, "log10_per_second": {"r²SCAN+rVV10": 1.9, "CCSD(T) on a cluster": -0.6, "HSE06-D3(BJ)": 0.4, "rev-vdW-DF2": 1.4, "RPBE": -3.4, "ωB97M-V on a cluster": 0.6}, "spread_in_decades": 2.5}, {"celsius": 200, "log10_per_second": {"r²SCAN+rVV10": 3.7, "CCSD(T) on a cluster": 1.7, "HSE06-D3(BJ)": 2.5, "rev-vdW-DF2": 3.3, "RPBE": -0.5, "ωB97M-V on a cluster": 2.6}, "spread_in_decades": 2.0}, {"celsius": 300, "log10_per_second": {"r²SCAN+rVV10": 4.9, "CCSD(T) on a cluster": 3.2, "HSE06-D3(BJ)": 3.9, "rev-vdW-DF2": 4.6, "RPBE": 1.4, "ωB97M-V on a cluster": 4.0}, "spread_in_decades": 1.7}, {"celsius": 400, "log10_per_second": {"r²SCAN+rVV10": 5.7, "CCSD(T) on a cluster": 4.3, "HSE06-D3(BJ)": 4.8, "rev-vdW-DF2": 5.4, "RPBE": 2.7, "ωB97M-V on a cluster": 4.9}, "spread_in_decades": 1.4}]}, {"of": "Backwards from the path's end over the saddle. The molecule can desorb instead, so this doesn't rank gases by how readily they react.", "rates": [{"celsius": 100, "log10_per_second": {"r²SCAN+rVV10": 0.6, "CCSD(T) on a cluster": -1.3, "HSE06-D3(BJ)": 1.6, "rev-vdW-DF2": 1.6, "RPBE": null, "ωB97M-V on a cluster": 0.1}, "spread_in_decades": 2.9}, {"celsius": 200, "log10_per_second": {"r²SCAN+rVV10": 3.0, "CCSD(T) on a cluster": 1.5, "HSE06-D3(BJ)": 3.8, "rev-vdW-DF2": 3.8, "RPBE": null, "ωB97M-V on a cluster": 2.6}, "spread_in_decades": 2.3}, {"celsius": 300, "log10_per_second": {"r²SCAN+rVV10": 4.5, "CCSD(T) on a cluster": 3.3, "HSE06-D3(BJ)": 5.2, "rev-vdW-DF2": 5.2, "RPBE": null, "ωB97M-V on a cluster": 4.2}, "spread_in_decades": 1.9}, {"celsius": 400, "log10_per_second": {"r²SCAN+rVV10": null, "CCSD(T) on a cluster": 4.6, "HSE06-D3(BJ)": 6.2, "rev-vdW-DF2": 6.2, "RPBE": null, "ωB97M-V on a cluster": 5.4}}]}]}, "notes": ["A separate search over sites and conformers found no product of this equation alone that lies more than 0.05 eV below this path's.", "The first search's path had its top at +0.13 eV from the reactants apart in r²SCAN+rVV10, and a saddle at which none of the step's bonds was clearly changing. So the search was repeated from another seed. That gave a path whose saddles and end reach +0.15 eV, and whose last energy, with any further reactions, is -0.41 eV. It was less sound or not clearly better, so this record gives the first. The first's last energy is -0.41 eV.", "HSE06-D3(BJ)'s exact exchange is on VASP's coarser grid (PRECFOCK = Fast). "], "states": {"about": "All of these are r²SCAN+rVV10's, unless a key names another method. An atom's number is its place in the cell, and a bonded neighbour is any atom within about 1.3 times the sum of the covalent radii, which at a saddle can be a mere contact. Energies count from the surface before the step, with any arriving gas far away. An imaginary wavenumber is from DFT's curvature along a direction that the optimiser's model gave, so its size is roughly a lower limit. Stiff vibrations are the harmonic ones above 1300 cm⁻¹, of the atoms around the reacting bonds alone. A slab's gap and edges are those of the whole thin slab at its k-points, surface states and underside included, so they aren't the material's own. Where a molecule has no bound empty level, its LUMO is a state of its box. The dipole is the whole cell's, and is positive where its positive end is on top. Bader's charges are from VASP's smooth valence density, in basins that critic2 found, and in tests lay up to 0.23 e from those of our DFT code (about 6% of Si's, and 10% of H's). ", "in_order": [{"state": "the surface before the step", "is": "a minimum", "lengths_Å": {"Si101–I102": 2.43}, "stiff_vibrations_per_cm": [3537], "bonded_neighbours_Å": {"Si101": "O92 1.60, I104 2.42, I102 2.43, I103 2.46", "I102": "Si101 2.43"}, "bader_charges_e": {"Si101": 2.35, "I102": -0.49}, "gap_eV": {"r²SCAN+rVV10": 4.13, "HSE06-D3(BJ)": 4.79}, "band_edges_from_the_vacuum_eV": {"r²SCAN+rVV10": {"highest_filled": -7.16, "lowest_empty": -3.04}, "HSE06-D3(BJ)": {"highest_filled": -7.62, "lowest_empty": -2.84}}, "dipole_e_Å": -0.56}, {"state": "the arriving gas", "is": "a molecule of H₂O", "lengths_Å": {"O105–H106": 0.96}, "stiff_vibrations_per_cm": [1629, 3778, 3882], "bonded_neighbours_Å": {"O105": "H106 0.96, H107 0.96", "H106": "O105 0.96"}, "bader_charges_e": {"O105": -1.25, "H106": 0.62}, "homo_lumo_gap_eV": {"r²SCAN+rVV10": 7.19, "HSE06-D3(BJ)": 7.95}}, {"state": "the adsorbed complex", "is": "a minimum off the path, the lowest that was found with the gas whole, which may lie at another site", "energy_eV": -0.55, "lengths_Å": {"O105–H106": 0.96, "O105–H100": 1.71, "H107–I103": 2.73}, "stiff_vibrations_per_cm": [1629, 3242, 3663, 3818], "bonded_neighbours_Å": {"H100": "O99 0.99", "I103": "Si101 2.45", "O105": "H106 0.96, H107 0.97", "H106": "O105 0.96", "H107": "O105 0.97"}, "bader_charges_e": {"H100": 0.7, "I103": -0.49, "O105": -1.28, "H106": 0.64, "H107": 0.65, "sum over the atoms from the gas": 0.01}, "gap_eV": {"r²SCAN+rVV10": 4.12, "HSE06-D3(BJ)": 4.78}, "dipole_e_Å": -0.41}, {"state": "the path's start", "is": "a minimum", "energy_eV": 0.13, "lengths_Å": {"H106–I102": 2.45, "Si101–O105": 1.82, "O105–H106": 0.98, "Si101–I102": 2.7}}, {"state": "the saddle", "is": "a saddle", "energy_eV": 0.13, "lengths_Å": {"H106–I102": 2.41, "Si101–O105": 1.81, "O105–H106": 0.98, "Si101–I102": 2.76}, "angles_deg": {"O105–H106–I102": 116, "Si101–I102–H106": 54, "H106–O105–Si101": 111, "I102–Si101–O105": 78}, "stiff_vibrations_per_cm": [1578, 2506, 3375, 3551], "bonded_neighbours_Å": {"Si101": "O92 1.66, O105 1.81, I104 2.45, I103 2.52, I102 2.76", "I102": "Si101 2.76", "O105": "H106 0.98, H107 1.04, Si101 1.81", "H106": "O105 0.98"}, "bader_charges_e": {"Si101": 2.38, "I102": -0.5, "O105": -1.47, "H106": 0.68}, "gap_eV": {"r²SCAN+rVV10": 3.12, "HSE06-D3(BJ)": 3.78}, "dipole_e_Å": -0.89}, {"state": "the path's end", "is": "a minimum", "energy_eV": -0.62, "lengths_Å": {"H106–I102": 1.64, "Si101–O105": 1.62, "O105–H106": 1.95, "Si101–I102": 4.71}, "stiff_vibrations_per_cm": [2099, 3298, 3477], "bonded_neighbours_Å": {"Si101": "O105 1.62, O92 1.63, I103 2.41, I104 2.45", "I102": "H106 1.64", "O105": "H107 0.99, Si101 1.62", "H106": "I102 1.64"}, "bader_charges_e": {"Si101": 2.72, "I102": -0.05, "O105": -1.49, "H106": 0.07}, "gap_eV": {"r²SCAN+rVV10": 4.91, "HSE06-D3(BJ)": 5.55}, "dipole_e_Å": -0.62}, {"state": "the surface after the step", "is": "a minimum", "lengths_Å": {"Si101–O105": 1.61}, "stiff_vibrations_per_cm": [3432, 3517], "bonded_neighbours_Å": {"Si101": "O105 1.61, O92 1.62, I104 2.42, I103 2.46", "O105": "H107 0.98, Si101 1.61"}, "bader_charges_e": {"Si101": 2.73, "O105": -1.5}, "gap_eV": {"r²SCAN+rVV10": 4.94, "HSE06-D3(BJ)": 5.57}, "band_edges_from_the_vacuum_eV": {"r²SCAN+rVV10": {"highest_filled": -7.22, "lowest_empty": -2.28}, "HSE06-D3(BJ)": {"highest_filled": -7.69, "lowest_empty": -2.12}}, "dipole_e_Å": -0.68}, {"state": "the leaving gas", "is": "a molecule of HI", "lengths_Å": {"H106–I102": 1.61}, "stiff_vibrations_per_cm": [2343], "bonded_neighbours_Å": {"I102": "H106 1.61", "H106": "I102 1.61"}, "bader_charges_e": {"I102": 0.04, "H106": -0.04}, "homo_lumo_gap_eV": {"r²SCAN+rVV10": 5.6, "HSE06-D3(BJ)": 6.19}}]}, "structures": {"about": "Positions in Å of the reacting groups and the atoms that hold them, with the vacuum along +z. The slab is periodic in its plane, so two bonded atoms may be printed a cell apart. The minima and saddles are r²SCAN+rVV10's.", "the path's start": "O92 10.97 0.84 15.85; Si101 11.58 1.57 17.20; I102 12.09 3.14 19.34; I103 13.42 2.72 15.87; I104 12.20 -0.52 18.34; O105 9.93 2.27 17.48; H106 9.90 2.86 18.26; H107 9.09 2.33 16.88", "the saddle": "O92 11.00 0.83 15.86; Si101 11.61 1.69 17.13; I102 12.10 3.57 19.10; I103 13.46 2.69 15.74; I104 12.23 -0.22 18.53; O105 9.95 2.36 17.42; H106 9.95 3.01 18.15; H107 9.10 2.38 16.84", "the path's end": "O92 11.14 0.86 15.81; Si101 10.72 0.89 17.38; I102 10.69 5.21 19.24; I103 12.72 1.19 18.69; I104 9.63 -1.26 17.84; O105 9.73 2.12 17.73; H106 10.24 3.74 18.68; H107 8.88 2.25 17.23"}, "notes_on_the_results": {"doubts": ["The path's start lies 0.68 eV above the adsorbed complex. No path up to it was converged, so a higher saddle may lie there. Or a much easier way may start from that complex.", "At the saddle none of the step's own bonds is clearly forming or breaking: each is either well beyond a bond's length or little changed by the unstable mode, in which H100 moves most. So it's either a very loose saddle or that of another motion on the way, such as a group's turning. Values that rest on it are this path's, and a better path may lie lower."]}, "run_times": ["search for the lowest product with the learned potential PET-MAD and D3(BJ), 2 runs (106 to 107 atoms): 362 to 435 s each on 16 vCPUs (AMD EPYC, Intel Xeon).", "first guesses at the step's saddles with the learned potential PET-MAD and D3(BJ), 3 runs (106 to 107 atoms): 518 to 770 s each on 16 vCPUs (AMD EPYC).", "relaxations with a learned potential, and not DFT, 4 runs (104 to 107 atoms): 26 to 55 s each on one shared H100.", "checks of the proposed structures with the learned potential PET-MAD and D3(BJ), 4 runs (106 to 107 atoms): 44 to 292 s each on 8 vCPUs (AMD EPYC, Intel Xeon).", "search for the step's paths with the learned potential PET-MAD and D3(BJ), 2 runs (107 atoms): 6,869 to 9,232 s each on 16 vCPUs (AMD EPYC).", "searches for saddles and their ends with a learned potential, and not DFT, 6 runs (107 atoms): 16 to 435 s each on one shared H100.", "single points of a molecule or a capped cluster in HSE06-D3(BJ), ωB97M-V, r²SCAN+rVV10, in a triple-zeta basis, in PySCF, 7 runs (2 to 9 atoms): 15 to 92 s each on 8 vCPUs (AMD EPYC).", "CCSD(T) of a molecule or a capped cluster in a triple-zeta basis, with MP2 in a quadruple-zeta one, in PySCF, 4 runs (6 to 9 atoms): 174 to 417 s each on 16 vCPUs (AMD EPYC).", "CCSD(T) of a molecule or a capped cluster in a triple-zeta basis, with MP2 in a quadruple-zeta one, in PySCF, 3 runs (2 to 7 atoms): 9 to 158 s each on 8 vCPUs (AMD EPYC)."]}